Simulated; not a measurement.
{"formula": "GaTaO4", "space_group": "Pna2_1", "property": "refractive index and optical absorption", "method": {"name": "r²SCAN by independent particles, moved to HSE06's gap, without excitons, local fields, phonons or spin–orbit coupling", "program": "dft", "known_error": "In our tests on 54 crystals with direct gaps over 1.2 eV, it missed the refractive index measured below the gap by 3% on average, while Abbe numbers were about a quarter too high, and absorption near the edge was often only half the measured."}, "notes": ["The onsets share the error of HSE06's gap. In our tests on 35 oxides of early transition metals to which it gave over 4 eV, HSE06's gap was always wider than the measured one, mostly an edge of absorption, by 1.0 eV on average.", "Coordinates of k are in the reciprocal axes of the conventional cell.", "The remaining notes are on the crystal's structure and ground state.", "In a wide-gap oxide of Ti, V, Nb, Ta, Mo or W, the gap in r²SCAN is typically 0 to 15% below the measured edge of absorption, by our tests."], "caution": "The crystal's structure or ground state is in some doubt; see the notes after the results.", "structure": {"cell": {"a": 5.57, "b": 9.259, "c": 4.956}, "sites": [["Ga", "4a", 0.0677, 0.1208, 0], ["Ta", "4a", 0.0834, 0.6273, 0.0176], ["O", "4a", 0.1222, 0.2372, 0.3297], ["O", "4a", 0.1371, 0.5089, 0.675], ["O", "4a", 0.1389, 0.0131, 0.6716], ["O", "4a", 0.1463, 0.7412, 0.3314]], "relaxed_in": "r²SCAN", "starting_structure": "a calculated one from the Materials Project"}, "values": {"refractive_index_at_long_wavelengths": 2.1, "electronic_permittivity": 4.42, "refractive_index_at_589_nm": 2.15, "refractive_index_at_589_nm_by_polarisation": {"along a": 2.11, "along b": 2.17, "along c": 2.17}, "birefringence_at_long_wavelengths": 0.053, "birefringence_at_589_nm": 0.058, "abbe_number": 35, "onset_of_direct_absorption_at_1_per_μm_eV": 5.01, "onset_above_band_gap_eV": 0.11, "onset_of_direct_absorption_at_10_per_μm_eV": 5.57, "direct_absorption_at_589_nm_per_μm": 0, "efficiency_of_an_ideal_solar_cell_0.5_μm_thick_by_direct_absorption_percent": 0.0}, "ground_state": {"method": "r²SCAN", "program": "dft", "energy_above_hull_meV_per_atom": 32, "magnetic_order": "none"}, "notes_on_the_results": {"notes": ["Every transition is moved up by 1.13 eV, which makes the least direct gap 5.00 eV, as in HSE06. The band gap in HSE06 is 4.90 eV, and without phonons nothing is absorbed between the two.", "The transition across r²SCAN's least direct gap, at a point near k = (0, 0, 0.4), is forbidden or nearly so: its Kane energy 2|p|²/m is under 0.01 eV. The first transition at that point whose mean Kane energy is 1 eV or more lies 1.46 eV higher.", "Some polarisation reaches 1 per μm at 5.00 eV, and at 5.34 eV all of them do, a spread of 0.34 eV. By axis, it is first reached at 5.06 eV along a, 5.00 eV along b and 5.34 eV along c.", "Up to 12 eV, the mean ε₂, smoothed by 0.1 eV, has a peak of 7.1 at 7.1 eV.", "Spin–orbit coupling, which is left out, narrows the band gap by 0.05 eV, but hardly changes the least direct one.", "The remaining notes are on the crystal's structure and ground state.", "The crystal lies 32 meV per atom above another structure of this formula, one built by analogy with a form of InTaO₄, in space group P2/c."]}, "run_times": {"this_property": ["HSE06 single point with band energies (24 atoms, 24 k-points, bands at 7 k-points): 35 s on 16 vCPUs (AMD EPYC).", "r²SCAN single point with independent-particle optics (24 atoms, 64 k-points, 181 bands, k·p interpolation between the k-points): 86 s on 4 vCPUs (AMD EPYC).", "r²SCAN single point with independent-particle optics (24 atoms, 64 k-points, 1 k-point for the optics, 58 empty bands): 34 s on 4 vCPUs (AMD EPYC).", "Together these used 17 vCPU-minutes."]}}